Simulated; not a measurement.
{"formula": "Ba2AgAu4Ge3", "space_group": "P-4m2", "property": "Mössbauer parameters", "of": {"nucleus": "197Au"}, "method": {"name": "r²SCAN", "program": "dft", "known_error": "Those of linear gold(I) were 11 to 38% too small, and those of square-planar gold(III) up to 1.9 mm/s off, most of all where the measured one is near zero."}, "notes": ["Spin–orbit coupling is left out, which can move the gradients at and beside Au. In our tests it moved some heavy elements' by next to nothing, and Bi's in Bi₂Se₃ by over half.", "The line was fitted to shifts from −1.47 to +2.45 mm/s, so one outside that range may be further off."], "caution": "Some of these results are doubtful; see the notes after them.", "structure": {"cell": {"a": 4.678, "c": 10.547}, "sites": [["Ba", "2g", 0, 0.5, 0.2498], ["Ag", "1a", 0, 0, 0], ["Au", "1c", 0.5, 0.5, 0.5], ["Au", "1d", 0, 0, 0.5], ["Au", "2g", 0, 0.5, 0.8682], ["Ge", "1b", 0.5, 0.5, 0], ["Ge", "2g", 0, 0.5, 0.6224]], "relaxed_in": "r²SCAN", "starting_structure": "a calculated one from the Alexandria database"}, "values": {"sites": {"Au1": {"isomer_shift_mm_per_s": null, "quadrupole_splitting_mm_per_s": 0.49, "Vzz_1e21_V_per_m2": 4.61, "asymmetry": 0, "Vzz_axis": "along c"}, "Au2": {"isomer_shift_mm_per_s": null, "quadrupole_splitting_mm_per_s": 0.13, "Vzz_1e21_V_per_m2": 1.21, "asymmetry": 0, "Vzz_axis": "along c"}, "Au3": {"isomer_shift_mm_per_s": null, "quadrupole_splitting_mm_per_s": 1.98, "Vzz_1e21_V_per_m2": 18.7, "asymmetry": 0.04, "Vzz_axis": "at right angles to c"}}}, "ground_state": {"method": "r²SCAN", "program": "dft", "energy_above_hull_meV_per_atom": 23, "magnetic_order": "none"}, "notes_on_the_results": {"notes": ["The parameters are for atoms at rest. Velocities are for the γ ray of 77.3 keV. The splitting has the sign of eQVzz, for the ground level's tabulated quadrupole moment Q of +547 mb (Stone, IAEA, INDC(NDS)-0833, 2021). A site's number counts its element's sites in the structure's order.", "At Au1 the isomer shift comes out as +2.85 mm/s.", "At Au2 the isomer shift comes out as +2.71 mm/s.", "At Au2, a coarser mesh of k-points changes the quadrupole splitting by 0.01 mm/s.", "At Au3 the isomer shift comes out as +3.93 mm/s.", "By Löwdin's projections in the DFT code, Au1's d orbitals hold 9.61 electrons, and dxy + dx²−y² − (dxz + dyz)/2 − dz² is −0.01, with z along the axis of Vzz; Au2's d orbitals hold 9.61 electrons, and dxy + dx²−y² − (dxz + dyz)/2 − dz² is +0.01, with z along the axis of Vzz; Au3's d orbitals hold 9.63 electrons, and dxy + dx²−y² − (dxz + dyz)/2 − dz² is −0.05, with z along the axis of Vzz. These counts move charge from anions to cations, so they compare only between sites with like neighbours, and to about 0.03 electron. A positive imbalance makes Vzz more positive, but uneven p orbitals, which aren't counted, often outweigh it.", "The isomer shift is against a source in Pt, from the density at the nucleus by a straight line that is fitted to the measured shifts of 12 sites. It misses those by nearly a fifth of their range, so the shift isn't given as a value."]}, "run_times": {"this_property": ["r²SCAN single point with electric field gradients (10 atoms, 1,690 k-points): 4.4 min on 4 vCPUs (Intel Xeon).", "r²SCAN single point with electric field gradients on a coarser k-mesh as a check (10 atoms, 784 k-points): 43 s on 4 vCPUs (Intel Xeon).", "r²SCAN single point (10 atoms, 384 k-points): 43 s on 4 vCPUs (AMD EPYC).", "Together these used 23 vCPU-minutes."]}}